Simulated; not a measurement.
{"formula": "AlO(OH)", "space_group": "Pmn2_1", "property": "the elastic constants, and the bulk, shear and Young's moduli", "method": {"name": "small strains, starting from the crystal as relaxed in rev-vdW-DF2", "program": "VASP 6.6.1", "run_in": "rev-vdW-DF2", "as_run": ["VASP strained the relaxed crystal, in rev-vdW-DF2."], "in_general": "The cell is strained slightly along each independent direction, its atoms are relaxed, and the elastic constants are read from the stresses, in the ground state's own method and magnetic order. The moduli are Hill's means for a dense polycrystal at 0 K. They say how a perfect crystal gives at first, and nothing of when it yields or breaks. Our DFT code, VASP or ABINIT gives the forces and stresses, and our own scripts fit the constants to them. Outside our DFT code they also relax the atoms, and they correct VASP's stress for its cutoff."}, "notes": ["VASP strained the relaxed crystal, in rev-vdW-DF2."], "structure": {"cell": {"a": 2.852, "b": 4.235, "c": 4.74}, "sites": [["Al", "2a", 0, 0.2262, 0], ["O", "2a", 0, 0.0026, 0.343], ["O", "2a", 0, 0.4989, 0.6454], ["H", "2a", 0, 0.3002, 0.5156]], "relaxed_in": "rev-vdW-DF2", "starting_structure": "a measured one from the Crystallography Open Database"}, "values": {"bulk_modulus_in_GPa": 167, "shear_modulus_in_GPa": 141, "Young's_modulus_in_GPa": 330}, "notes_on_the_results": {"notes": ["Elastic constants in GPa (atoms relaxed under strains of about 1%, x along a and y in the plane of a and b): C₁₁ = 406, C₁₂ = 70.8, C₁₃ = 93.4, C₂₂ = 336, C₂₃ = 47.6, C₃₃ = 346, C₄₄ = 168, C₅₅ = 126, C₆₆ = 126.", "A polycrystal, by Hill's mean: bulk modulus 167 GPa, shear modulus 141 GPa, Young's modulus 330 GPa, Poisson's ratio 0.17."]}, "run_times": {"this_calculation": ["The learned potential PET-OMat, finite-difference Hessian to precondition DFT's relaxation, 7 runs (8 atoms): 10 to 12 s each on 4 vCPUs (AMD EPYC), summing to 77 s.", "VASP, rev-vdW-DF2 relaxation in a fixed cell for the elastic constants, 7 runs (8 atoms, 320 k-points): from 38 s (2 steps) to 1.8 min (4 steps) on 16 vCPUs, summing to 7.8 min.", "Together these used 2.2 vCPU-hours."]}}